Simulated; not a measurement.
{"formula": "Ba8GaGe2", "space_group": "C2/m", "property": "electric field gradients and quadrupole couplings", "method": {"name": "r²SCAN", "program": "dft", "known_error": "These runs use the DFT code's usual PAW data, as the ground state did."}, "notes": ["The gradients are for atoms at rest. Vzz is the tensor's principal value of largest size. A coupling is the size of eQVzz/h, for the isotope's tabulated quadrupole moment Q (Stone, IAEA, INDC(NDS)-0833, 2021). A site's number counts its element's sites in the structure's order.", "The gradients are those of the magnetic state, whose order, uneven filling of the orbitals or slight distortion can give a site a gradient or an asymmetry that the structure's symmetry forbids. Where it makes a site's atoms differ, the largest is given. An NQR line leaves out the hyperfine field of that order, which would split it."], "caution": "Some of these results are doubtful; see the notes after them.", "structure": {"cell": {"a": 21.204, "b": 5.736, "c": 7.958, "beta": 102.42}, "sites": [["Ba", "4i", 0.0916, 0, 0.4346], ["Ba", "4i", 0.1657, 0, 0.9545], ["Ba", "4i", 0.291, 0, 0.6766], ["Ba", "4i", 0.46, 0, 0.1948], ["Ga", "2a", 0, 0, 0], ["Ge", "4i", 0.3033, 0, 0.2732]], "relaxed_in": "r²SCAN", "starting_structure": "a calculated one from the Alexandria database"}, "values": {"sites": {"Ba1": {"Vzz_1e21_V_per_m2": -7.14, "asymmetry": 0.85, "isotope": "137Ba", "quadrupole_coupling_size_MHz": 40.8, "highest_NQR_line_MHz": 22.7}, "Ba2": {"Vzz_1e21_V_per_m2": -3.58, "asymmetry": 0.81, "isotope": "137Ba", "quadrupole_coupling_size_MHz": 20.4, "highest_NQR_line_MHz": 11.3}, "Ba3": {"Vzz_1e21_V_per_m2": 2.22, "asymmetry": 0.7, "isotope": "137Ba", "quadrupole_coupling_size_MHz": 12.7, "highest_NQR_line_MHz": 6.85}, "Ba4": {"Vzz_1e21_V_per_m2": 3.93, "asymmetry": 0.28, "isotope": "137Ba", "quadrupole_coupling_size_MHz": 22.4, "highest_NQR_line_MHz": 11.4}, "Ga": {"Vzz_1e21_V_per_m2": 2.15, "asymmetry": 0.28, "Vzz_axis": "towards a neighbouring Ba", "isotope": "69Ga", "quadrupole_coupling_size_MHz": 8.9, "highest_NQR_line_MHz": 4.51}, "Ge": {"Vzz_1e21_V_per_m2": 2.43, "asymmetry": 0.66, "isotope": "73Ge", "quadrupole_coupling_size_MHz": 11.5, "highest_NQR_line_MHz": 1.85}}}, "ground_state": {"method": "r²SCAN", "program": "dft", "energy_above_hull_meV_per_atom": null, "magnetic_order": "antiferromagnetic"}, "notes_on_the_results": {"notes": ["At Ba1, Ba2, Ba3, Ba4 and Ge, a coarser mesh of k-points may change the gradient by up to a quarter, or by 0.04 × 10²¹ V/m² where it is small.", "Where the asymmetry is near 1, Vzz's sign and axis say little.", "The remaining notes are on the crystal's structure and ground state.", "DFT often gives a metal weak moments that the real one lacks, so this one's may not be real.", "We don't give the energy above the hull, which is in doubt."]}, "run_times": {"this_property": ["r²SCAN single point with electric field gradients (22 atoms, 192 k-points, spin-polarised): 4.7 min on 16 vCPUs (Intel Xeon).", "r²SCAN single point with electric field gradients on a coarser k-mesh as a check (22 atoms, 100 k-points, spin-polarised): 60 s on 16 vCPUs (Intel Xeon).", "Together these used 91 vCPU-minutes."]}}